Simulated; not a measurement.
{"formula": "CoZr2S4", "space_group": "Cm", "property": "dielectric response", "method": {"name": "PBEsol+U (U = 3.32 eV on Co) perturbation theory, at 0 K", "program": "dft", "known_error": "In our tests of PBEsol on magnetic insulators, nearly all with a U, the electronic permittivity was typically 17% above the measured one (17 crystals, whose mean errors ran from 5 to 40%), and the static one typically 15% off, mostly too high, and at worst by about 43% (19, many measured at room temperature), but no tested crystal had a moment on a 4d or 5d metal."}, "notes": ["The remaining notes are on the crystal's structure and ground state.", "r²SCAN's large moments can open a gap in a chalcogenide or pnictide of Fe, Co or Ni that is really a metal, as FeSe is, though a real gap may also be over twice as wide.", "r²SCAN can choose the wrong magnetic order, or give one to a crystal that really has none.", "r²SCAN puts the magnetic metals Cr, Fe and Co too low in energy beside many of their compounds, so this crystal's energy above the hull may be too high."], "caution": "The crystal's structure or ground state is in some doubt; see the notes after the results.", "values": {"static_permittivity": null, "electronic_permittivity": null, "ionic_permittivity": null, "refractive_index": null, "principal_refractive_indices": null, "birefringence": null, "reflectance_below_the_gap": null, "electronic_polarisability_Å3_per_formula_unit": null, "static_permittivity_tensor": null, "electronic_permittivity_tensor": null, "born_charges_e": null, "infrared_active_frequencies_cm-1": null, "permittivity_that_each_adds": null, "other_optical_frequencies_cm-1": null, "highest_polar_longitudinal_frequency_cm-1": null}, "structure": {"cell": {"a": 13.263, "b": 3.669, "c": 6.32, "beta": 117.77}, "sites": [["Co", "2a", 0, 0, 0], ["Zr", "2a", 0.1778, 0, 0.4995], ["Zr", "2a", 0.6751, 0, 0.0109], ["S", "2a", 0.0517, 0, 0.7096], ["S", "2a", 0.3036, 0, 0.2956], ["S", "2a", 0.5441, 0, 0.2108], ["S", "2a", 0.8033, 0, 0.7916]], "relaxed_in": "r²SCAN", "starting_structure": "a calculated one from the Materials Project"}, "ground_state": {"method": "r²SCAN", "program": "dft", "energy_above_hull_meV_per_atom": 43, "magnetic_order": "ferromagnetic", "kind_of_order_is_decided_in_this_method": false}, "notes_on_the_results": {"notes": ["No permittivity is given. In r²SCAN the gap is under 0.3 eV, so the crystal was relaxed again in PBEsol+U, with a U of 3.32 eV on Co. These results are for that crystal, and the structure that is given is the one from which it began. The new cell is 2.9% smaller. In PBEsol+U the crystal has no gap, so it screens a steady field completely.", "The remaining notes are on the crystal's structure and ground state.", "The magnetic order is undecided, since an order that lay near or below parallel spins in rougher runs has no final run on this structure.", "A distortion to a lower symmetry strains the crystal by up to 0.3% and shifts atoms by up to 0.07 Å, which is averaged out in the structure that is given."]}, "run_times": {"this_property": ["r²SCAN+U single point, 5 runs (28 atoms, 24 k-points, spin-polarised): 27 to 46 s each on 16 vCPUs (AMD EPYC), summing to 2.9 min.", "r²SCAN+U search for the lowest filling of the orbitals (28 atoms, 9 k-points, spin-polarised, light settings): 3.2 min on 16 vCPUs (AMD EPYC).", "r²SCAN+U relaxation, 2 runs (28 atoms, spin-polarised): 6.3 min (168 k-points, 2 steps) and 9.3 min (96 k-points, 13 steps) on 16 vCPUs (AMD EPYC).", "PBEsol+U single point, 6 runs (spin-polarised): from 19 s (28 atoms, 24 k-points) to 50 s (14 atoms, 336 k-points) on 16 vCPUs, summing to 3.4 min.", "PBEsol+U search for the lowest filling of the orbitals (28 atoms, 9 k-points, spin-polarised, light settings): 8.9 min on 4 vCPUs (Intel Xeon).", "PBEsol+U relaxation, 2 runs (28 atoms, spin-polarised): 3.1 min (168 k-points, 2 steps) and 4.5 min (96 k-points, 11 steps) on 16 vCPUs (AMD EPYC).", "PBEsol+U single point with band energies, 4 runs (14 atoms, 336 k-points, spin-polarised): from 48 s (bands at 44 k-points) to 90 s (bands at 474 k-points) on 16 vCPUs, summing to 4.7 min.", "Together these used 11 vCPU-hours."]}}